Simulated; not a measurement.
{"formula": "CaCuF6", "space_group": "C2/m", "property": "relaxed structure and formation energy", "method": {"name": "r²SCAN", "program": "dft", "known_error": "On oxides and halides in our tests, it missed measured formation enthalpies by 0.07 eV per atom and volumes by 1% on average. Its competing phases and elements may have used any of our builds. Put on one zero, their energies agreed within 0.13 meV per atom in nine of ten, but about one magnetic run in fifty ended in another state."}, "notes": ["The hull is built from a list of measured and predicted phases of these elements, in the same method. Most of those were relaxed by a learned potential and then loosely by DFT, which in a few left the potential's cell as it was.", "In our tests the cohesive energies of 22 transition metals missed by 0.4 eV per atom on average, and a compound carries its elements' errors in proportion.", "A label such as F1 counts that element's sites, in the structure's order.", "The formation energy is relative to fcc Ca, fcc Cu and F₂ molecules.", "Its gap is called direct or indirect in the zone of the magnetic cell, which is twice as large as the crystal's primitive cell and folds its bands.", "r²SCAN can choose the wrong magnetic order, or give one to a crystal that really has none."], "caution": "Some of these results are doubtful; see the notes after them.", "values": {"formation_energy_eV_per_atom": -2.367, "energy_above_hull_meV_per_atom": 62, "cohesive_energy_eV_per_atom": 3.77, "band_gap_eV": 0.45, "gap_is_direct": false, "least_direct_gap_eV": 0.57, "density_g_per_cm3": 3.79, "volume_Å3_per_atom": 11.9, "magnetic_order": "antiferromagnetic", "kind_of_order_is_decided_in_this_method": true, "net_moment_μB_per_formula_unit": 0.0, "dimensions_of_bonding": 3, "is_polar": false, "nearest_neighbours_Å": {"Cu–F": 1.74, "Ca–F": 2.38}, "neighbours": {"Ca": "10 F (4 at 2.38, 2 at 2.45 and 4 at 2.65 Å)", "Cu": "6 F (2 at 1.74 and 4 at 1.86 Å) [CuF₆ octahedron, angles 83 to 97°]", "F1": "1 Cu at 1.74 Å and 1 Ca at 2.45 Å", "F2": "1 Cu at 1.86 Å and 2 Ca at 2.38 and 2.65 Å"}, "shortest_distances_of_other_pairs_Å": {"Ca–Cu": 3.27}, "lowest_mixture_of_other_formulas": [{"formula": "CuF3", "space_group": "R-3c", "share_of_atoms": 0.5, "formation_energy_eV_per_atom": -1.662, "structure_is_from": "our own calculations"}, {"formula": "CaF2", "space_group": "Fm-3m", "share_of_atoms": 0.375, "formation_energy_eV_per_atom": -4.245, "structure_is_from": "the Materials Project"}, {"formula": "F2", "space_group": "C2/c", "share_of_atoms": 0.125, "formation_energy_eV_per_atom": -0.048, "structure_is_from": "the Materials Project"}], "energy_above_that_mixture_meV_per_atom": 62}, "structure": {"cell": {"a": 6.309, "b": 6.184, "c": 5.262, "beta": 111.89}, "sites": [["Ca", "2a", 0, 0, 0], ["Cu", "2d", 0, 0.5, 0.5], ["F", "4i", 0.2214, 0, 0.493], ["F", "8j", 0.1004, 0.3005, 0.7841]], "relaxed_in": "r²SCAN", "before_relaxation": {"source": "a calculated one from the Alexandria database", "space_group": "C2/m", "cell": {"a": 6.26, "b": 6.569, "c": 5.133, "beta": 111.17}, "sites": [["Ca", "2a", 0, 0, 0], ["Cu", "2d", 0, 0.5, 0.5], ["F", "4i", 0.2097, 0, 0.4987], ["F", "8j", 0.1073, 0.31, 0.7934]]}}, "notes_on_the_results": {"notes": ["DFT reaches this structure both by itself and after a learned potential has taken the relaxation's first steps. No distortion of lower symmetry was looked for, except any that an order of spins or orbitals brings, so the crystal may be unstable against one.", "In a separate calculation of its elastic constants at 0 K, a strain lowered the structure's energy, so it came out mechanically unstable. These values are for it undistorted.", "Through its 10 F, Ca shares faces with 2 Cu, edges with 4 Ca, and corners with 4 Cu. Through its 6 F, Cu shares faces with 2 Ca, and corners with 4 Ca.", "Another structure of this formula, one from Alexandria in space group P-1, lies 2 meV per atom below the crystal, which counts as a tie, and its volume is about 6% larger.", "Without a U, the gap in r²SCAN of a compound with moments on an open d shell can be several times too narrow."]}, "run_times": {"relaxation_and_ground_state": ["The learned potential PET-MAD, first guess at the structure, which DFT may not use (8 atoms): 15 s on 4 vCPUs (AMD EPYC).", "r²SCAN single point, 8 runs: from 6 s (8 atoms, 147 k-points, light settings) to 14 s (16 atoms, 64 k-points, spin-polarised, light settings) on 4 vCPUs (AMD EPYC), summing to 84 s.", "r²SCAN single point, 6 runs (spin-polarised): from 7 s (16 atoms, 64 k-points, light settings) to 12 s (8 atoms, 420 k-points) on 16 vCPUs (AMD EPYC), summing to 59 s.", "r²SCAN relaxation, 3 runs (8 atoms, spin-polarised): from 9 s (144 k-points, 8 steps) to 27 s (420 k-points, 16 steps) on 16 vCPUs (AMD EPYC), summing to 46 s.", "r²SCAN single point with band energies, 2 runs (16 atoms, 210 k-points, spin-polarised): 13 s (bands at 20 k-points) and 19 s (bands at 178 k-points) on 16 vCPUs (AMD EPYC).", "Together these used 43 vCPU-minutes."]}}